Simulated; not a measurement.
{"formula": "ZrBrCl2", "space_group": "Amm2", "property": "spin–orbit splittings at the band edges", "method": {"name": "r²SCAN with spin–orbit coupling", "program": "dft", "known_error": "In our tests on 11 semiconductors with no atom heavier than tellurium, r²SCAN's split-off energies were typically 5% under the measured ones (in Carrier and Wei, arXiv:cond-mat/0403409), while its gaps are usually too narrow, and its spin splittings have had only one test against measurement (Sakano et al., arXiv:1205.3005)."}, "notes": ["The bands, and so the gap, were made self-consistent with spin–orbit coupling, with no atom moved.", "Coordinates of k are in the reciprocal axes of the conventional cell."], "caution": "The crystal's structure or ground state is in some doubt; see the notes after the results.", "values": {"r²SCAN_gap_without_the_coupling_eV": 0.36, "r²SCAN_gap_with_the_coupling_eV": 0.35, "valence_top_at": "near k = (0.5, 0.52, 0.01)", "conduction_bottom_at": "zone-boundary point k = (0, 1, 0)", "valence_spin_splitting_meV": 1, "conduction_spin_splitting_meV": 0, "conduction_spin_splitting_coefficient_α_eV_Å": "under 0.05"}, "structure": {"cell": {"a": 6.107, "b": 11.449, "c": 6.439}, "sites": [["Zr", "4c", 0.242, 0, 0], ["Br", "4d", 0, 0.1685, 0.1715], ["Cl", "2a", 0, 0, 0.6805], ["Cl", "2b", 0.5, 0, 0.3137], ["Cl", "4e", 0.5, 0.1521, 0.8381]], "relaxed_in": "r²SCAN+rVV10", "starting_structure": "a calculated one from the Open Quantum Materials Database"}, "ground_state": {"method": "r²SCAN+rVV10", "program": "dft", "energy_above_hull_meV_per_atom": 12, "magnetic_order": "none"}, "notes_on_the_results": {"notes": ["Without the coupling, neither edge is a threefold level that lies clear of the other bands, so no split-off energy is given.", "Spins at the valence edge: the band's two branches lie 1.2 meV apart. The edge is a valley away from the k-points at which time reversal makes them meet, so it has no linear coefficient.", "Spins at the conduction edge: the band's two branches lie within 1 meV of each other. Near the zone-boundary point k = (0, 1, 0) they have no splitting that is linear in k, or one with a coefficient under 0.05 eV Å. The fit gives about 0.033, which is too small to be resolved here.", "The remaining notes are on the crystal's structure and ground state.", "In r²SCAN+rVV10, a gap as narrow as this crystal's is often half the real one, or less."]}, "run_times": {"this_property": ["r²SCAN single point, 2 runs (8 atoms): 12 s (48 k-points) and 21 s (180 k-points) on 4 vCPUs (Intel Xeon).", "r²SCAN single point with band energies (8 atoms, 5×5×5 k-mesh, bands at 123 k-points): 6 s on 16 vCPUs (AMD EPYC).", "r²SCAN single point with band energies (8 atoms, 5×5×5 k-mesh, bands at 43 k-points): 27 s on 4 vCPUs (Intel Xeon).", "r²SCAN+SOC single point with band energies (8 atoms, 72 k-points, with a search for the band edges over many further k-points): 18 s on 16 vCPUs (AMD EPYC).", "Together these used 10 vCPU-minutes."]}}